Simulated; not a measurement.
{"material": "LaAu2", "space_group": "P6/mmm (191)", "method": "Plane-wave PAW DFT in our DFT code, on a perfect, fully ordered crystal, which may really be disordered, or stable only at another pressure or temperature. The main method, r²SCAN, relaxed it at 0 K within its space group, and searched its primitive cell for a lower electronic or magnetic state. Its Fermi surface is in r²SCAN, PBEsol, LAK (the meta-GGA of Lebeda, Aschebrock and Kümmel), HSE06 and r²SCAN with spin–orbit coupling, all from that structure and any moments, with no further search. Spin–orbit coupling is left out unless it's named. The interpolated bands were cut into sheets at a row of energies, for a thermal mean at 295 K, and Chambers's formula was summed over the electrons' semiclassical orbits on them, without magnetic breakdown. Except in any section on phonons, the scattering isn't calculated. Every state is assumed to have either the same mean free path λ or the same relaxation time, whose size then cancels from the weak-field Hall coefficient.", "definitions": "The Hall tensor R is that of E = (R B) × J, and is negative for electrons. Its mean is a third of its trace. The Hall density is 1/|eR|, from that mean, and counts the carriers only for a single round pocket. ρλ is the resistivity times an equal path, and its mean is that of the mean conductivity. The Hall mobility is the size of the mean R over the mean resistivity, so in an anisotropic metal it mixes directions. It's left out where the anisotropy is extreme, or puts it above the mobility for every choice of axes. The ballistic conductance is per area of the named plane. x lies along a, y in the plane of a and b, and z at right angles to both.", "tests": "Our tests, as shares of a Hall tensor's largest component (or of 0.5e-10 m³/C, if that is more), for assumed scattering: in the main method, finer meshes and sheets moved about 4,000 metals' tensors at 0 K by a median 0.3%, about one in 100 by over 10%, and the worst by 56%. Our own sum over the triangles stands in for the orbits where the usual sheets failed, where ρλ differs over tenfold between directions, or where the tensors at 0 and 295 K lie very far apart. In PBEsol, VASP with BoltzTraP2 repeated 131 cells of up to 8 atoms within a median 2.5% for equal paths and 5% for equal times, though a tenth were over about 20% off, and the worst 73%. The finer settings moved the mean transverse magnetoresistance at 100 T nm by a median 0.3% of itself and up to 20%, where it's over 0.001%. HSE06's k-mesh is twice as coarse as the others', and neither it nor the phonons' meshes were tested.", "lab_check": "Our Hall coefficients missed their lab check, which was fixed beforehand for equal paths. In 15 nonmagnetic compounds at room temperature, two of them silicides and none an aluminide, the main method's differed from the measured ones by a median 59%, with one sign wrong, and 5 of 14 elements' signs were wrong too. For equal times the compounds' differed by 57%, with no sign wrong. With the phonons' own scattering they differed by 39%, with no sign wrong, in the 14 that gave a value. Most of the measurements are of films or were read off figures, and three doubtful ones were left out. Other studies of three of our worst misses, which we looked for only afterwards, differ from those used by up to tenfold and lie nearer to ours, so these figures may overstate our errors up to twofold.", "series": ["The Au–La system: Hall coefficients", "Crystals in P6/mmm with 2 Au and 1 X in the primitive cell: Hall coefficients", "Crystals in P6/mmm with 1 La and 2 X in the primitive cell: Hall coefficients"], "doubts": ["Some of these results are doubtful; see the notes after them."], "with_the_phonons'_scattering": {"method": "The linearised Boltzmann equation was solved at 295 K, at each functional's own 0 K lattice and without spin–orbit coupling, with harmonic phonons and their couplings from density-functional perturbation theory. It leaves out thermal expansion, anharmonicity, defects and all other scattering. The mean free path is ρλ over the resistivity, averaged over three axes.", "doubts": ["Some of these results are doubtful; see the notes after them."], "by_method": {"r²SCAN": {"Hall_coefficient_1e-10_m3_C": {"field along a": 0.163, "field along c": 0.479, "mean": 0.269}, "resistivity_uohm_cm": {"along a": 29.6, "along c": 40.3, "mean": 32.5}, "mean_free_path_nm": 3.81, "Hall_mobility_cm2_V_s": 0.83, "cell_lengths_A": [4.758, 4.758, 3.718]}, "RPBE": {"Hall_coefficient_1e-10_m3_C": {"field along a": 0.393, "field along c": 0.179, "mean": 0.322}, "resistivity_uohm_cm": {"along a": 30.5, "along c": 43.5, "mean": 33.8}, "mean_free_path_nm": 3.78, "Hall_mobility_cm2_V_s": 0.95, "cell_lengths_A": [4.835, 4.835, 3.777]}}, "no_result": {"PBEsol": "Its harmonic phonons have imaginary modes, of up to 3.2i meV, beside which the scattering has no converged value."}, "the_resistivity's_lab_check": "This method missed its lab check. At room temperature the main method differed from the measured phonon-limited resistivities of 10 compounds by a factor of 1.6 on average (7 too low). Studies of one compound can differ by 70%. It differed from 16 less certain values, most of which include defects' resistance, by a factor of 1.9 on average (15 too low).", "notes_on_the_results": {"doubts": ["In r²SCAN and RPBE the program warned that its phonons hadn't converged with their meshes."]}}, "Hall_coefficient_at_295_K_for_assumed_scattering_1e-10_m3_C": {"r²SCAN": {"equal_mean_free_paths": {"field along a": 0.907, "field along c": 0.814, "mean": 0.876}, "equal_relaxation_times": {"field along a": 0.215, "field along c": 0.751, "mean": 0.394}}, "PBEsol": {"equal_mean_free_paths": {"field along a": 0.933, "field along c": 0.708, "mean": 0.858}, "equal_relaxation_times": {"field along a": 0.136, "field along c": 0.478, "mean": 0.25}}, "LAK": {"equal_mean_free_paths": {"field along a": 0.753, "field along c": 0.755, "mean": 0.754}, "equal_relaxation_times": {"field along a": 0.231, "field along c": 1.02, "mean": 0.493}}, "HSE06": {"equal_mean_free_paths": {"field along a": 0.929, "field along c": 0.377, "mean": 0.745}, "equal_relaxation_times": {"field along a": 0.244, "field along c": 0.108, "mean": 0.199}}, "r²SCAN with spin–orbit coupling": {"equal_mean_free_paths": {"field along a": 1.64, "field along c": 0.791, "mean": 1.35}, "equal_relaxation_times": {"field along a": 2.72, "field along c": 1.26, "mean": 2.23}}}, "its_mean_for_equal_paths": {"sign": "All 5 methods with a value have it positive, though they share that assumption.", "range_across_methods_1e-10_m3_C": 0.605, "as_percent_of_their_mean_size": 66.0}, "from_that_mean": {"r²SCAN": {"sign": "as of holes", "Hall_density_1e22_per_cm3": 7.13, "Hall_density_per_atom": 1.73, "Hall_mobility_for_each_nm_of_path_cm2_V_s": 0.713}, "PBEsol": {"sign": "as of holes", "Hall_density_1e22_per_cm3": 7.27, "Hall_density_per_atom": 1.77, "Hall_mobility_for_each_nm_of_path_cm2_V_s": 0.704}, "LAK": {"sign": "as of holes", "Hall_density_1e22_per_cm3": 8.28, "Hall_density_per_atom": 2.01, "Hall_mobility_for_each_nm_of_path_cm2_V_s": 0.626}, "HSE06": {"sign": "as of holes", "Hall_density_1e22_per_cm3": 8.38, "Hall_density_per_atom": 2.04, "Hall_mobility_for_each_nm_of_path_cm2_V_s": 0.599}, "r²SCAN with spin–orbit coupling": {"sign": "as of holes", "Hall_density_1e22_per_cm3": 4.61, "Hall_density_per_atom": 1.12, "Hall_mobility_for_each_nm_of_path_cm2_V_s": 1.02}}, "by_band_in_r²SCAN_for_equal_paths": {"about": "The bands near the Fermi level, upwards in energy, but for those with next to no part. Two that a screw axis sticks together on a face of the zone count as one.", "bands": [{"percent_of_the_conductivity": 10.4, "part_of_the_mean_Hall_coefficient_1e-10_m3_C": 0.959}, {"percent_of_the_conductivity": 78.5, "part_of_the_mean_Hall_coefficient_1e-10_m3_C": 1.35}, {"percent_of_the_conductivity": 11.1, "part_of_the_mean_Hall_coefficient_1e-10_m3_C": -1.43}]}, "magnetoresistance": {"about": "The rise of the resistivity in a field, in % and to no finer than 0.001, for equal paths. It depends only on the field times the path. A mean is over fields and currents along x, y and z. These values have no lab check.", "transverse_mean": {"r²SCAN": {"100 T nm": 1.0, "1000 T nm": 36.0}, "PBEsol": {"100 T nm": 1.0, "1000 T nm": 37.0}, "LAK": {"100 T nm": 1.1, "1000 T nm": 37.0}, "HSE06": {"100 T nm": 1.0, "1000 T nm": 36.0}, "r²SCAN with spin–orbit coupling": {"100 T nm": 0.98, "1000 T nm": 34.0}}, "longitudinal_mean": {"r²SCAN": {"100 T nm": 0.43, "1000 T nm": 8.4}, "PBEsol": {"100 T nm": 0.43, "1000 T nm": 8.5}, "LAK": {"100 T nm": 0.44, "1000 T nm": 8.5}, "HSE06": {"100 T nm": 0.42, "1000 T nm": 8.2}, "r²SCAN with spin–orbit coupling": {"100 T nm": 0.33, "1000 T nm": 8.0}}, "in_r²SCAN_at_100_T_nm": {"field along x": {"current along x": 0.39, "current along y": 0.79, "current along z": 1.3}, "field along y": {"current along x": 0.79, "current along y": 0.39, "current along z": 1.3}, "field along z": {"current along x": 1.0, "current along y": 1.0, "current along z": 0.53}}}, "Fermi_surface": {"r²SCAN": {"rho_lambda_1e-16_ohm_m2": {"along a": 10.9, "along c": 16.4, "mean": 12.3}, "mean_speed_1e5_m_s": 6.23, "ballistic_conductance_1e15_S_m2": {"(0001)": 0.467, "(10-10)": 0.634, "(11-20)": 0.649, "(10-11)": 0.586}}, "PBEsol": {"rho_lambda_1e-16_ohm_m2": {"along a": 10.8, "along c": 16.5, "mean": 12.2}, "mean_speed_1e5_m_s": 5.97, "ballistic_conductance_1e15_S_m2": {"(0001)": 0.467, "(10-10)": 0.641, "(11-20)": 0.656, "(10-11)": 0.589}}, "LAK": {"rho_lambda_1e-16_ohm_m2": {"along a": 10.8, "along c": 15.7, "mean": 12.0}, "mean_speed_1e5_m_s": 6.11, "ballistic_conductance_1e15_S_m2": {"(0001)": 0.484, "(10-10)": 0.644, "(11-20)": 0.66, "(10-11)": 0.6}}, "HSE06": {"rho_lambda_1e-16_ohm_m2": {"along a": 11.0, "along c": 16.8, "mean": 12.4}, "mean_speed_1e5_m_s": 7.34, "ballistic_conductance_1e15_S_m2": {"(0001)": 0.456, "(10-10)": 0.629, "(11-20)": 0.644, "(10-11)": 0.578}}, "r²SCAN with spin–orbit coupling": {"rho_lambda_1e-16_ohm_m2": {"along a": 11.5, "along c": 19.2, "mean": 13.3}, "mean_speed_1e5_m_s": 5.96, "ballistic_conductance_1e15_S_m2": {"(0001)": 0.413, "(10-10)": 0.6, "(11-20)": 0.612, "(10-11)": 0.536}}}, "at_0_K": {"Hall_coefficient_1e-10_m3_C": {"r²SCAN": {"equal_mean_free_paths": {"field along a": 0.931, "field along c": 0.792, "mean": 0.885}, "equal_relaxation_times": {"field along a": 0.176, "field along c": 0.756, "mean": 0.369}}}, "largest_change_of_a_component_with_finer_meshes_and_sheets_in_r²SCAN": {"equal_mean_free_paths": {"1e-10_m3_C": 0.002, "percent_of_the_largest_component": 0.2}, "equal_relaxation_times": {"1e-10_m3_C": 0.006, "percent_of_the_largest_component": 0.8}}}, "copper_calculated_likewise": {"Hall_coefficient_at_295_K_1e-10_m3_C": {"with_the_phonons'_scattering": {"r²SCAN": -0.399, "PBEsol": -0.389, "RPBE": -0.477}, "equal_mean_free_paths": {"r²SCAN": -0.357, "PBEsol": -0.358, "LAK": -0.35, "HSE06": -0.375}, "equal_relaxation_times": {"r²SCAN": -0.452, "PBEsol": -0.453, "LAK": -0.444, "HSE06": -0.472}}, "transverse_magnetoresistance_at_100_T_nm_percent": {"r²SCAN": 0.027, "PBEsol": 0.027, "LAK": 0.027, "HSE06": 0.028}}, "structure_in_r²SCAN": {"conventional_cell": {"lengths_A": [4.7578, 4.7578, 3.7178], "angles_deg": [90.0, 90.0, 120.0]}, "primitive_vectors_A": [[4.7578, 0.0, 0.0], [-2.3789, 4.1204, 0.0], [0.0, 0.0, 3.7178]], "fractional_sites": [["La", 0.0, 0.0, 0.0], ["Au", 0.3333, 0.6667, 0.5], ["Au", 0.6667, 0.3333, 0.5]]}, "notes_on_the_results": {"doubts": ["Its lattice has imaginary harmonic phonons at 295 K in PBEsol, of up to 3.2i meV. Whether the real crystal keeps this structure wasn't calculated. In PBEsol the program warned that its phonons hadn't converged with their meshes.", "In r²SCAN its bands' parts of the mean Hall coefficient for equal paths nearly cancel, so unequal scattering could change even its sign."]}, "run_times": ["r²SCAN relaxation of the crystal, with a search for lower electronic states, in our DFT code (3 atoms): 47 s on 32 vCPUs (Intel Xeon).", "r²SCAN Fermi sheets at 295 K, with their orbits in a magnetic field, in our DFT code (3 atoms): 276 s on 16 vCPUs (Intel Xeon).", "r²SCAN Fermi sheets at 0 K, with their orbits in a magnetic field, in our DFT code, 2 runs (3 atoms): 35 to 37 s each on 16 vCPUs (AMD EPYC, AMD EPYC 9755).", "PBEsol Fermi sheets at 295 K, with their orbits in a magnetic field, in our DFT code (3 atoms): 125 s on 16 vCPUs (AMD EPYC).", "LAK Fermi sheets at 295 K, with their orbits in a magnetic field, in our DFT code (3 atoms): 80 s on 16 vCPUs (AMD EPYC 9R45).", "HSE06 Fermi sheets at 295 K, with their orbits in a magnetic field, in our DFT code (3 atoms): 141 s on 16 vCPUs (AMD EPYC).", "r²SCAN with spin–orbit coupling Fermi sheets at 295 K, with their orbits in a magnetic field, in our DFT code (3 atoms): 68 s on 16 vCPUs (Intel Xeon).", "r²SCAN phonons and their Hall coefficient, in our DFT code (3 atoms): 607 s on 32 vCPUs (AMD EPYC).", "PBEsol relaxation of the crystal, with a search for lower electronic states, in our DFT code (3 atoms): 30 s on 32 vCPUs (AMD EPYC 9755).", "PBEsol phonons and their Hall coefficient, in our DFT code (3 atoms): 463 s on 32 vCPUs (Intel Xeon).", "RPBE relaxation of the crystal, with a search for lower electronic states, in our DFT code (3 atoms): 23 s on 32 vCPUs (AMD EPYC).", "RPBE phonons and their Hall coefficient, in our DFT code (3 atoms): 447 s on 32 vCPUs (AMD EPYC)."]}